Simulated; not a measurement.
{"formula": "La2Mn2Se5", "space_group": "Ima2", "property": "refractive index and optical absorption", "method": {"name": "r²SCAN+rVV10 by independent particles, moved to HSE06's gap, without excitons, local fields, phonons or spin–orbit coupling", "program": "dft", "known_error": "We have no test on magnets, and in our tests on 54 other crystals with direct gaps over 1.2 eV, it missed the refractive index measured below the gap by 3% on average."}, "notes": ["In a magnet one shift for all transitions is crude, and those within an ion's own shell, which colour many such crystals, are missing. r²SCAN+rVV10 misplaces the f levels of La, so the transitions from or to them are unreliable.", "The onsets share the error of HSE06's gap. In our tests on eight chalcogenides of divalent manganese, HSE06 missed the measured gap by 0.3 eV on average, and was about 1 eV too narrow in the one oxide.", "The remaining notes are on the crystal's structure and ground state.", "Without a U, the gap in r²SCAN+rVV10 of a compound with moments on an open d shell can be several times too narrow.", "r²SCAN+rVV10 can choose the wrong magnetic order, or give one to a crystal that really has none."], "caution": "Some of these results are doubtful; see the notes after them.", "structure": {"cell": {"a": 18.657, "b": 7.416, "c": 6.878}, "sites": [["La", "8c", 0.1029, 0.0456, 0], ["Mn", "4a", 0, 0, 0.4734], ["Mn", "4b", 0.25, 0.5871, 0.0491], ["Se", "4b", 0.25, 0.5935, 0.4186], ["Se", "8c", 0.0221, 0.7349, 0.2387], ["Se", "8c", 0.1438, 0.0811, 0.4278]], "relaxed_in": "r²SCAN+rVV10", "starting_structure": "a calculated one from the Alexandria database"}, "values": {"refractive_index_at_long_wavelengths": 2.7, "electronic_permittivity": 7.26, "refractive_index_at_589_nm": 3.1, "refractive_index_at_589_nm_by_polarisation": {"along a": 2.95, "along b": 3.18, "along c": 3.16}, "birefringence_at_long_wavelengths": 0.094, "birefringence_at_589_nm": 0.226, "abbe_number": null, "onset_of_direct_absorption_at_1_per_μm_eV": 1.97, "onset_above_band_gap_eV": 0.51, "onset_of_direct_absorption_at_10_per_μm_eV": 2.8, "direct_absorption_at_589_nm_per_μm": 3.2, "efficiency_of_an_ideal_solar_cell_0.5_μm_thick_by_direct_absorption_percent": 16.9}, "ground_state": {"method": "r²SCAN+rVV10", "program": "dft", "energy_above_hull_meV_per_atom": 102, "magnetic_order": "antiferromagnetic"}, "notes_on_the_results": {"notes": ["Every transition is moved up by 0.72 eV, which makes the least direct gap 1.77 eV, as in HSE06. The band gap in HSE06 is 1.46 eV, and without phonons nothing is absorbed between the two.", "The transition across r²SCAN+rVV10's least direct gap is weak: its Kane energy 2|p|²/m is 0.03 eV, as a mean over polarisations (0.00 along a, 0.00 along b and 0.10 along c). That is summed over the 2 transitions within about 0.03 eV of the lowest. The first transition at that point whose mean Kane energy is 1 eV or more lies 1.96 eV higher.", "Some polarisation reaches 1 per μm at 1.95 eV, and at 2.35 eV all of them do, a spread of 0.40 eV. By axis, it is first reached at 2.35 eV along a, 1.95 eV along b and 1.96 eV along c.", "Up to 9 eV, the mean ε₂, smoothed by 0.1 eV, has a peak of 9.7 at 4.9 eV.", "Light of 589 nm lies above the direct gap, so the index there is the real part of a complex one, which we haven't tested and which can change fast with the wavelength. The mean index rises by 0.1453 from 656 to 486 nm, for an Abbe number of 14.4, which doesn't count, since the crystal absorbs at or near those wavelengths.", "Sunlight (AM1.5G) offers 30.5 mA/cm² above the band gap of 1.46 eV, of which a film 500 nm thick on a mirror, with no reflection at its front, absorbs 16.1 by direct transitions. With only the radiative loss of a perfect absorber with that gap, a film's efficiency would be 16.9%. With so indirect a gap a real film also absorbs with a phonon's help, as silicon does, and could be far more efficient."]}, "run_times": {"this_property": ["HSE06 single point with band energies (36 atoms, 9 k-points, bands at 2 k-points, spin-polarised): 1.8 min on 32 vCPUs (Intel Xeon).", "r²SCAN+rVV10 single point with independent-particle optics (36 atoms, 48 k-points, 24-point k-mesh for the optics, 570 bands, k·p interpolation between the k-points, spin-polarised): 9.0 min on 16 vCPUs (AMD EPYC).", "r²SCAN+rVV10 single point with independent-particle optics (36 atoms, 48 k-points, 1 k-point for the optics, 190 empty bands, spin-polarised): 4.8 min on 16 vCPUs (AMD EPYC).", "Together these used 4.6 vCPU-hours."]}}